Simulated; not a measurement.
{"formula": "Si2ON2", "space_group": "Cmc2_1", "property": "point defect", "of": {"defect": "interstitial H"}, "method": {"name": "DD-RSH-CAM supercell at one k-point, with the atoms relaxed from where r²SCAN left them after a search in PBEsol, and corrected for its size, with r²SCAN's changes of energy in a larger supercell of 160 atoms", "program": "VASP 6.6.1, with our DFT code for the band gap and the permittivities, and pydefect 0.10.1 for the correction", "known_error": "Hydrogen's levels were 0.13 eV from measured ones on average in eight semiconductors, though in wide gaps it came out deep where a shallow state is also seen; those tests had no larger supercell and no relaxation in the hybrid."}, "notes": ["Charges from +1 to −1 were calculated, in a supercell of 80 atoms whose images lie 10.5 Å apart. There, at one mean-value k-point, away from Γ, VASP relaxed 16 defect structures with PBEsol, and then, with r²SCAN, the best at each charge that the defect held. A relaxation stops, often at its first step in the second functional, once it is predicted to gain under 4 meV more in the first or 8 meV in the second, and that gain is counted. One that runs out of steps may have up to 50 meV left. The size correction (after Kumagai and Oba) uses a static permittivity of 5.3 to 6.4 by axis.", "Only its likeliest places were calculated, so a lower one may have been missed. Only the nearest neighbours are listed, so longer bonds may be left out.", "In our tests on nine oxides of Zn, Cd or main-group metals, DD-RSH-CAM's gap was always wider than the measured one, by 0.7 eV on average. So this gap may be too wide, and levels may lie nearer one edge or both than is given.", "The remaining notes are on the crystal's structure and ground state.", "The gap in r²SCAN is typically 20 to 30% too narrow, by our tests."], "structure": {"cell": {"a": 8.885, "b": 5.501, "c": 4.856}, "sites": [["Si", "8b", 0.1768, 0.1506, 0], ["O", "4a", 0, 0.2108, 0.0513], ["N", "8b", 0.2183, 0.1241, 0.6552]], "relaxed_in": "r²SCAN", "starting_structure": "a measured one from the Crystallography Open Database"}, "values": {"host_band_gap_eV": 8.13, "stable_charges": [1, -1], "transition_levels": [{"charges": "+1/-1", "above_valence_band_eV": 5.07, "below_conduction_band_eV": 3.06}]}, "ground_state": {"method": "r²SCAN", "program": "our DFT code", "energy_above_hull_meV_per_atom": 0, "magnetic_order": "none"}, "notes_on_the_results": {"notes": ["VASP then relaxed the perfect cell and three of the defect's structures in DD-RSH-CAM, on the same lattice. The perfect cell's atoms moved by up to 0.10 Å, which gained 0.27 eV, and the defect's structures were given the same moves beforehand. The valence-band top is the perfect cell's highest level, moved by r²SCAN's step from its k-point to the true top. The gap of 8.13 eV is DD-RSH-CAM's by our DFT code on r²SCAN's structure, less the 0.11 eV by which relaxing narrowed it at the cell's k-point. DD-RSH-CAM's share of exact exchange falls from 100% at short range to 31% at long range, which is the inverse of the crystal's electronic permittivity, and is half way between at 0.3 Å.", "With r²SCAN, VASP also relaxed the states that are stable or nearly so in a larger supercell, of 160 atoms whose images lie 13.2 Å apart, and corrected them likewise. That changed their energies by −0.02 eV at +1, 0.00 eV at 0 and +0.01 eV at −1. DD-RSH-CAM wasn't run in that cell, and its energies at those charges are given the same changes.", "As the Fermi level rises through the gap, the defect's charge goes from +1 to −1. (+1/−1) lies 5.07 eV above the valence-band top and 3.06 eV below the conduction-band bottom. It takes more than one electron at once (negative U), and there the charge 0 lies 0.32 eV higher.", "Counting from the valence-band top, the study from r²SCAN's energies, in HSE06's gap of 6.6 eV, has (+1/−1) at 3.86 eV. That puts (+1/−1) 2.75 eV below HSE06's conduction-band bottom.", "At a charge of +1, it has 1 N at 1.03 Å. At a charge of −1, it has 2 Si at 1.74 to 1.81 Å and 1 O at 2.08 Å.", "The defect's own relaxation in DD-RSH-CAM gained 0.11 eV at +1, 0.01 eV at 0 and 0.06 eV at −1.", "From H₂ gas at 1000 K and 1 bar, whatever else that would form, H⁺ costs −2.19 eV with the Fermi level at the valence-band top.", "The following capture's numbers are only for information, and aren't settled, since one of its two states isn't counted as stable. At a charge of −1 the defect can capture a hole from the valence-band top, which frees 4.75 eV. The atoms then rearrange, by 3.9 amu^½ Å in mass-weighted distance, and give 2.97 eV to phonons, so the emission peaks at 1.78 eV. Of that relaxation, 0.29 eV is the correction for the cell's size, mostly for the ions' polarisation beyond it. The motion and its forces are only those within the cell. An atom moves by 1.5 Å or more, so that distance is too long if a like site lies nearer. By the forces that set off that motion, the phonons' mean energy is 63 meV, and so the Huang–Rhys factor is 47. That makes the band 1.02 eV wide at half its height in the cold, and 1.11 eV at 300 K. The two states' parabolas cross 0.27 eV up, which is the classical barrier to capture without light. Any error in DD-RSH-CAM's gap passes into these energies. This capture is at the level (0/−1), 4.75 eV above the valence-band top and 3.38 eV below the conduction-band bottom. That isn't among the levels above, since the state at a charge of 0 misses being stable by 0.32 eV where it comes nearest. In that state, with one unpaired electron and 77% of the atoms' spin on one H, it has 3 O at 2.43 to 2.76 Å, 6 N at 2.54 to 3.00 Å and 2 Si at 2.84 to 2.89 Å."]}, "run_times": {"this_property": ["Our DFT code, r²SCAN DFPT permittivity and Born charges with their ground state (10 atoms, 72 k-points, further k-points of its own for the field's response): 9 s on 4 vCPUs (AMD EPYC).", "Our DFT code, RPA@r²SCAN dielectric matrix at one q-point with its ground state (10 atoms, 6 k-points, 1,065 empty bands, 150 eV screening cutoff): 17 s on 16 vCPUs (AMD EPYC).", "Our DFT code, DD-RSH-CAM single point (10 atoms, 60 k-points): 16 s on 16 vCPUs (AMD EPYC).", "Our DFT code, DD-RSH-CAM's screened stand-in single point with band energies (10 atoms, 60 k-points, bands at 2 k-points): 23 s on 16 vCPUs (AMD EPYC).", "Our DFT code, r²SCAN single point (10 atoms, 72 k-points): 4 s on 4 vCPUs (AMD EPYC).", "Our DFT code, HSE06 single point with band energies (10 atoms, 60 k-points, bands at 2 k-points): 28 s on 16 vCPUs (AMD EPYC).", "Our DFT code, r²SCAN single point with band energies (10 atoms, 180 k-points, bands at 4 k-points): 5 s on 4 vCPUs (AMD EPYC).", "Our DFT code, r²SCAN DFPT Γ-point phonons, permittivity and Born charges with their ground state (10 atoms, 72 k-points, further k-points of its own for the field's response): 14 s on 16 vCPUs (AMD EPYC).", "pydefect, finite-size charge corrections, 21 runs: 2 s each on 4 vCPUs, summing to 42 s.", "Its runs, timed or not, include those on the perfect crystal, and the semilocal search for the defect's structures."]}}